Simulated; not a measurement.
{"fragment": "Zr(CH3)Br3", "formula": "ZrCH3Br3", "face": "D0₂₃-ZrAl₃(110)", "about": "Part of a network of reactions for the thermal atomic layer deposition of ZrAl3 on itself. The slab was cut from the crystal at rev-vdW-DF2's lattice (a = 4.007, c = 17.296 Å), and is 8.6 Å thick, with its lowest 57% of atoms held and Al outermost. In rev-vdW-DF2 it had the lowest surface energy of 26 endings of 5 low-index faces that aren't polar, each in its smallest cell, at chemical potentials midway between those of the film's equilibria with its two neighbouring solids. In rev-vdW-DF2's tests of this slab with Cl, CO and an adatom, a finer k-mesh than the energies' moved an energy of adsorption by up to 0.03 eV (1.9%), a wider cell (where the site was the same) by 0.01 eV (0.7%), and more held layers by 0.05 eV (3.6%), where the percentages are of those energies' mean size. The film is taken to be this form of the crystal, though it may grow in another, or be amorphous.", "method": "Plane-wave PAW DFT. rev-vdW-DF2 made the structures and vibrations, from starts that learned potentials proposed, and r²SCAN+rVV10, optB88-vdW and RPBE are single points on those structures. optB88-vdW is close kin to rev-vdW-DF2, so their agreement shows little, and RPBE has no dispersion, so it binds large fragments too weakly. A star marks what is adsorbed. Each fragment is alone in its cell on a clean face, where a film that grows is crowded and rough. Energies are electronic, with no zero-point energy unless they say so. The slab is Al66Zr18, with its lowest 48 atoms held, in a cell of 1.47 nm² by 25 Å, with a dipole correction. Its k-mesh is 2×2 shifted for structures and 3×3 shifted for energies, which are extrapolated from a Gaussian smearing of 0.2 eV. Each energy had a search for lower electronic states. rev-vdW-DF2's also tested for a magnet, and the other methods have spin only where it found one. Free molecules and solids were relaxed in rev-vdW-DF2 too, in cells and meshes of their own, and each method has one cutoff for them and the slab. Atoms count as bonded within 1.22 times the sum of their covalent radii plus 0.1 Å, and hollows of different stacking aren't told apart. Wavenumbers are with the slab held still, so by the reduced mass the stretch of a bond to one of its atoms is too low, by up to about half where that atom is much the lighter.", "search": "The learned potential PET-MAD relaxed 112 starts, which were made by docking it at random sites. It then tried 96 changes to the lowest. Another learned potential relaxed 144 more starts. DFT relaxed 4 of the proposed structures.", "known_errors": ["Against 9 binding energies of H, O and small molecules on Ru, Rh and Ir, derived from measurements, the mean absolute error was 0.33 eV (29% of the mean size) in rev-vdW-DF2, 0.49 (43%) in r²SCAN+rVV10, 0.33 (29%) in optB88-vdW and 0.29 (25%) in RPBE. In rev-vdW-DF2, all of them were too strong. RPBE's error is mostly that of NH₃ and two alkanes, which it binds too weakly or not at all. In rev-vdW-DF2, 7 differences between them of over 0.2 eV (0.61 on average) were 25% off, and 100% had the right sign. So rev-vdW-DF2 missed our pass mark (0.2 eV and 25%, with differences under 50% off and 85% right in sign). Trends between faces are barely tested. No measured case had a halogen, a precursor or a large ligand, or was on Mo or a compound.", "In all 26 whole reactions that were checked against tabulated enthalpies (of metal halides, carbonyls and RuO₄), all four methods put the way from the gaseous precursor to the film too far uphill, by a mean 1.6 to 1.9 eV a molecule (47% to 57% of the mean size). Their spread doesn't show this error, and how it's shared among the steps is unknown.", "A random 75 early fragments were searched again, about three times as hard and from another seed. In rev-vdW-DF2 that found a state over 0.1 eV lower (3% of a mean formation energy) in 6 of them, by at most 0.8 eV. The larger ones among them had had about 50 to 65 starts on PET-MAD, where later ones have 112."], "first_starts_that_became_something_else_on_PET-MAD": {"Zr(CH3)Br2* + Br*": 2}, "formation_energy_eV": {"reaction": "Zr(solid) + 3 HBr(g) + CH4(g) → Zr(CH3)Br3* + 2 H2(g)", "rev-vdW-DF2": -5.97, "r²SCAN+rVV10": -6.42, "optB88-vdW": -6.19, "RPBE": -4.56, "range": "1.86 eV, 32% of their mean size (0.45 eV without RPBE)", "signs": "agree"}, "in_rev-vdW-DF2": {"bonded": "Zr to 4 Al and 1 Zr; Br to 1 Al (×3); C to 1 Al", "bonds_to_the_slab_Å": {"Zr1–Al(s)": [2.93, 3.1, 3.15, 3.17], "Zr1–Zr(s)": [3.0], "Br2–Al(s)": [2.61], "Br3–Al(s)": [2.55], "Br4–Al(s)": [2.62], "C5–Al(s)": [2.18]}, "own_bonds_Å": {"Zr1–Br2": 2.67, "Zr1–Br3": 2.73, "Zr1–Br4": 2.68, "Zr1–C5": 2.44, "C5–H6": 1.1, "Zr1–H7": 2.29, "C5–H7": 1.12, "C5–H8": 1.1}, "bader_charge_e": -1.39, "bader_charges_e": {"Zr1": 1.4, "Br2": -0.69, "Br3": -0.72, "Br4": -0.69, "C5": -0.73, "H6": 0.04, "H7": -0.02, "H8": 0.02}, "work_function_eV": {"clean": 4.21, "with_it": 4.22}, "d_band_centre_of_the_bonded_atoms_when_clean_eV": 1.24, "largest_move_of_a_slab_atom_Å": 0.22, "poses_and_their_eV_above_it_on_the_structures_mesh": [["Zr to 4 Al and 1 Zr; Br to 1 Al (×3); C to 1 Al", 0.0], ["Zr to 4 Al and 1 Zr; Br to 1 Al (×3); C to 1 Al", 0.04], ["Zr to 5 Al; Br to 1 Al (×3); C to 1 Al", 0.26], ["Zr to 5 Al; Br to 1 Al (×3); C to 1 Al", 0.32]], "structure_Å": "Zr1 0.00 0.00 1.56; Br2 0.12 -2.54 2.36; Br3 -2.55 0.04 2.52; Br4 0.12 2.52 2.46; C5 2.39 -0.09 2.07; H6 3.13 -0.90 2.17; H7 1.77 -0.23 2.99; H8 2.91 0.87 2.20; Zr(s) -0.24 0.15 -1.43; Al(s) -0.75 2.64 0.00; Al(s) -2.71 0.65 0.05; Al(s) 2.39 -0.35 -0.10; Al(s) 0.33 -2.50 -0.24"}, "run_times": ["a search for a fragment's poses with the learned potential PET-MAD (92 atoms): 798 s on 16 vCPUs (AMD EPYC).", "relaxations with a learned potential, and not DFT (92 atoms): 17 s on one shared H100.", "rev-vdW-DF2 relaxation of a slab, 5 runs (84 to 92 atoms): 34 to 202 s each on 16 vCPUs (AMD EPYC, Intel Xeon).", "rev-vdW-DF2 single point on a slab, with a search for lower electronic states, 3 runs (84 to 92 atoms): 63 to 310 s each on 16 vCPUs (AMD EPYC, Intel Xeon).", "r²SCAN+rVV10 single point on a slab, with a search for lower electronic states, 2 runs (84 to 92 atoms): 99 to 127 s each on 16 vCPUs (AMD EPYC).", "optB88-vdW single point on a slab, with a search for lower electronic states, 2 runs (84 to 92 atoms): 56 to 77 s each on 16 vCPUs (AMD EPYC, Intel Xeon).", "RPBE single point on a slab, with a search for lower electronic states, 2 runs (84 to 92 atoms): 29 to 31 s each on 16 vCPUs (AMD EPYC).", "rev-vdW-DF2 force constants of an adsorbate by finite differences in the DFT code, 2 runs (92 atoms): 338 to 1,011 s each on 16 vCPUs (AMD EPYC, Intel Xeon)."]}